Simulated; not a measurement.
{"step": "Sc(CH3NCH2)* → Sc* + CH3NCH2*", "face": "ScSi(010)", "about": "Part of a network of reactions for the thermal atomic layer deposition of ScSi on itself. The slab was cut from the crystal at rev-vdW-DF2's lattice (a = 3.975, b = 9.870, c = 3.658 Å), and is 7.6 Å thick, with its lowest 50% of atoms held and Sc and Si outermost. In rev-vdW-DF2 it had the lowest surface energy of 26 endings of 9 low-index faces that aren't polar, each in its smallest cell, at chemical potentials midway between those of the film's equilibria with its two neighbouring solids. In rev-vdW-DF2's tests of this slab with Cl, CO and an adatom, a finer k-mesh than the energies' moved an energy of adsorption by up to 0.01 eV (0.6%), a wider cell (where the site was the same) by 0.007 eV (0.3%), and more held layers by 0.02 eV (1.1%), where the percentages are of those energies' mean size. Its low work function can bring the program's warning of density in the vacuum, but 7.5 Å more vacuum moved the energies of HN(CH₃)₂, CH₃ and Br by at most 0.001 eV (0.1% of their binding).", "method": "Plane-wave PAW DFT in our DFT code. rev-vdW-DF2 made the structures and vibrations, from starts that learned potentials proposed, and r²SCAN+rVV10, optB88-vdW and RPBE are single points on those structures. optB88-vdW is close kin to rev-vdW-DF2, so their agreement shows little, and RPBE has no dispersion, so it binds large fragments too weakly. A star marks what is adsorbed. Each fragment is alone in its cell on a clean face, where a film that grows is crowded and rough. Energies are electronic, with no zero-point energy unless they say so. The slab is Sc32Si32, with its lowest 32 atoms held, in a cell of 1.16 nm² by 25 Å, with a dipole correction. Its k-mesh is 2×2 shifted for structures and 3×3 for energies, which are extrapolated from a Gaussian smearing of 0.2 eV. Each energy had a search for lower electronic states. rev-vdW-DF2's also tested for a magnet, and the other methods have spin only where it found one. Wavenumbers are with the slab held still, so by the reduced mass the stretch of a bond to one of its atoms is too low, by up to about half where that atom is much the lighter. Reactants and products are each at their lowest found, and apart, from runs that aren't among those timed here. Atoms count as bonded within 1.22 times the sum of their covalent radii plus 0.1 Å, and hollows of different stacking aren't told apart.", "search": "The learned potential PET-MAD began 18 scans and 40 guesses with the bonds half made, and refined the lowest, which it also tried at 24 other places. Another learned potential climbed from 32 copies of the lowest tops. DFT tried 2 of the lowest paths, and a lower one may exist. Moves between sites and conformers are taken to be faster than the step. One calculator jumped between all these structures, which is the likely cause of any warning on its trajectory's energy.", "known_errors": ["Against 15 barriers of small molecules on Ru, Rh, Ir and NiAl, derived from measurements (three are those of functionals that match molecular beams, one of them RPBE), the mean absolute error was 0.41 eV (46% of the mean size) in rev-vdW-DF2, 0.50 (55%) in r²SCAN+rVV10, 0.35 (39%) in optB88-vdW and 0.16 (18%) in RPBE. On average rev-vdW-DF2 put the 7 from the gas 0.56 eV (77%) too low, the 5 splittings on the surface 0.29 eV (31%) too low and the 3 recombinations 0.28 eV (22%) too high. In rev-vdW-DF2, 29 differences between them of over 0.2 eV (0.87 on average) were 58% off, and 86% had the right sign. So rev-vdW-DF2 missed our pass mark (0.2 eV and 25%, with differences under 50% off and 85% right in sign). RPBE met it. Trends between faces are barely tested. No measured case had a halogen, a precursor or a large ligand, or was on Mo or a silicide.", "In all 26 whole reactions that were checked against tabulated enthalpies (of metal halides, carbonyls and RuO₄), all four methods put the way from the gaseous precursor to the film too far uphill, by a mean 1.6 to 1.9 eV a molecule (47% to 57% of the mean size). Their spread doesn't show this error, and how it's shared among the steps is unknown.", "A random 162 steps were searched again on PET-MAD alone, about three times as hard and from another seed. In rev-vdW-DF2 its top was over 0.1 eV lower (about 14% of a typical barrier) in 24, and that much higher in 11. Only 10 of the lower ones were converged saddles that lead to the products, and those were at most 0.5 eV lower.", "As a test of the program alone, VASP made r²SCAN+rVV10 single points on the same structures for 1099 steps of smaller fragments without spin. Its barriers differed from our DFT code's by a mean 0.004 eV (0.6% of their mean size), and by at most 0.03."], "outcome": "The top is a saddle that was converged on DFT's forces, with a negative curvature along its mode. DFT relaxations from its two sides gave the structures before and after it. Those could stop at 0.05 eV/Å, so either may be a shelf and no true minimum.", "top_above_the_reactants_eV": {"rev-vdW-DF2": 1.85, "r²SCAN+rVV10": 2.03, "optB88-vdW": 1.82, "RPBE": 1.75, "range": "0.28 eV, 15% of their mean size (0.21 eV without RPBE)"}, "reaction_energy_eV": {"rev-vdW-DF2": 1.58, "r²SCAN+rVV10": 1.81, "optB88-vdW": 1.57, "RPBE": 1.43, "range": "0.38 eV, 24% of their mean size (0.24 eV without RPBE)", "signs": "agree"}, "rates": {"about": "By transition-state theory, at kT/h over the highest in free energy of the top and the two sides, with no tunnelling, diffusion or count of equivalent paths. Where two fragments meet, a constant is per site, and is to be multiplied by both coverages. The adsorbate's atoms vibrate harmonically on a rigid slab, with imaginary modes and those under 50 cm⁻¹ raised to that, which understates the entropy of what is loosely bound.", "°C": [200, 300, 400], "forward": {"rev-vdW-DF2_zero_point_change_to_the_top_eV": -0.07, "rev-vdW-DF2_prefactor_over_the_top_at_300_°C_per_s": "2.1e+13", "log10_rate_constant_per_s": {"rev-vdW-DF2": [-5.8, -2.4, 0.0], "r²SCAN+rVV10": [-7.6, -3.9, -1.3], "optB88-vdW": [-5.4, -2.1, 0.2], "RPBE": [-4.6, -1.4, 0.8], "range": [3.0, 2.5, 2.1], "range_without_RPBE": [2.2, 1.8, 1.5]}}, "backward": {"rev-vdW-DF2_zero_point_change_to_the_top_eV": -0.04, "rev-vdW-DF2_prefactor_over_the_top_at_300_°C_per_s": "4.5e+12", "log10_rate_constant_per_s": {"rev-vdW-DF2": [10.1, 10.6, 10.9], "r²SCAN+rVV10": [10.7, 11.1, 11.3], "optB88-vdW": [10.3, 10.8, 11.1], "RPBE": [9.6, 10.2, 10.6], "range": [1.1, 0.9, 0.7], "range_without_RPBE": [0.6, 0.5, 0.4]}}}, "in_rev-vdW-DF2": {"apart": {"Sc(CH3NCH2)*": "Sc to 4 Sc and 1 Si; C to 1 Sc; N to 1 Sc", "Sc*": "Sc to 4 Sc and 1 Si", "CH3NCH2*": "C to 2 Sc; N to 1 Sc"}, "along_the_path": {"before": {"eV_against_the_top_on_the_structures_mesh": -1.09, "parting_Sc1–C2_Å": 2.21, "bonded": "Sc to 3 Sc and 1 Si; C to 1 Sc; N to 2 Sc"}, "top": {"eV_against_the_top_on_the_structures_mesh": 0.0, "parting_Sc1–C2_Å": 3.11, "bonded": "Sc to 4 Sc and 1 Si; C to 2 Sc; N to 1 Sc"}, "after": {"eV_against_the_top_on_the_structures_mesh": -0.2, "parting_Sc1–C2_Å": 3.97, "bonded": "Sc to 4 Sc and 1 Si; C to 2 Sc; H to 1 Sc; N to 1 Sc"}}, "at_the_top": {"bonds_to_the_slab_Å": {"Sc1–Si(s)": [2.61], "Sc1–Sc(s)": [3.08, 3.16, 3.59, 3.68], "C2–Sc(s)": [2.37, 2.65], "N5–Sc(s)": [2.01]}, "own_bonds_Å": {"C2–H3": 1.13, "C2–H4": 1.16, "C2–N5": 1.43, "N5–C6": 1.44, "C6–H7": 1.11, "C6–H8": 1.1, "C6–H9": 1.11}, "bader_charge_e": -0.73, "bader_charges_e": {"Sc1": 0.46, "C2": -0.09, "H3": -0.06, "H4": -0.18, "N5": -1.16, "C6": 0.36, "H7": -0.03, "H8": -0.02, "H9": -0.02}, "work_function_eV": {"clean": 2.93, "with_it": 3.35}, "d_band_centre_of_the_bonded_atoms_when_clean_eV": 1.38, "moment_of_the_cell_μB": 0.92, "largest_move_of_a_slab_atom_Å": 0.45, "wavenumbers_cm-1": "146i 50 77 101 142 163 192 193 280 290 389 473 877 1000 1068 1129 1158 1167 1319 1388 1417 1438 2329 2685 2831 2865 2960", "structure_Å": "Sc1 0.00 0.00 2.07; C2 -0.51 -3.06 2.05; H3 0.45 -3.26 2.60; H4 -0.93 -2.08 2.51; N5 -1.48 -4.09 2.26; C6 -1.90 -4.34 3.62; H7 -2.35 -3.43 4.07; H8 -2.65 -5.14 3.66; H9 -1.04 -4.63 4.27; Si(s) 0.31 0.44 -0.48; Sc(s) 2.96 0.45 0.09; Sc(s) -2.36 0.54 0.04; Sc(s) 0.52 -2.28 0.07; Sc(s) 0.12 3.09 0.08; Sc(s) -1.76 -4.66 0.35"}}, "run_times": ["a search for a fragment's poses with the learned potential PET-MAD (73 atoms): 788 s on 16 vCPUs (Intel Xeon).", "a search for a step's saddles with the learned potential PET-MAD (73 atoms): 1,001 s on 16 vCPUs (Intel Xeon).", "rev-vdW-DF2 search for a saddle and its ends in our DFT code, with the learned potential PET-MAD choosing the steps (73 atoms): 1,776 s on 16 vCPUs (AMD EPYC).", "rev-vdW-DF2 relaxation of a slab in our DFT code (64 atoms): 66 s on 16 vCPUs (Intel Xeon).", "rev-vdW-DF2 single point on a slab in our DFT code, with a search for lower electronic states, 3 runs (64 to 73 atoms): 26 to 247 s each on 16 vCPUs (AMD EPYC, Intel Xeon).", "r²SCAN+rVV10 single point on a slab in our DFT code, with a search for lower electronic states, 2 runs (64 to 73 atoms): 99 to 834 s each on 16 vCPUs (AMD EPYC, Intel Xeon).", "optB88-vdW single point on a slab in our DFT code, with a search for lower electronic states, 2 runs (64 to 73 atoms): 34 to 308 s each on 16 vCPUs (AMD EPYC).", "RPBE single point on a slab in our DFT code, with a search for lower electronic states, 2 runs (64 to 73 atoms): 48 to 312 s each on 16 vCPUs (AMD EPYC, Intel Xeon).", "searches for saddles and their ends with a learned potential, and not DFT (73 atoms): 35 s on one shared H100.", "rev-vdW-DF2 force constants of an adsorbate by finite differences in our DFT code, 2 runs (73 atoms): 787 to 2,379 s each on 16 vCPUs (AMD EPYC, Intel Xeon)."]}